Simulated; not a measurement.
{"material": "amorphous Sc₀.₉Ta₀.₁O₁.₁₆N₀.₂₉ on 4H-SiC", "family": "amorphous insulators on GaN and silicon carbide", "design": {"channel": "4H-SiC", "host": "Sc", "guest": "Ta", "share": 0.1, "nitrogen": 0.2}, "what": "one cell of amorphous Sc₀.₉Ta₀.₁O₁.₁₆N₀.₂₉", "formula": "Sc38Ta4N12O49", "method": "Quenched from the melt with the learned potential PET-MAD, which also gave the vibrations, and relaxed with its cell in r²SCAN (our DFT code). The gap with vibrations is from one snapshot, so its difference from the gap at rest is noisy. A gap is at Γ. It passes over one filled level for every 20 anions, and up to as many empty ones that are spread over fewer than ten atoms. The optical permittivity is from r²SCAN in VASP.", "check_against_measurements": {"summary": "Barriers for holes were compared with 18 photoemission values from three groups, mostly of simple oxides on GaN. A change of insulator within one group's values was 0.63 eV off, against 1.03 eV for predicting no change, but among the metal oxides alone it was hardly better than predicting no change. Barriers for electrons failed the same check (1.6 eV off, no better than no change), and oxynitrides, the interface's own dipole and the other properties are unchecked.", "properties": {"barrier for holes": {"bar": "missed, with an error in a change of 0.63 eV, where 0.5 was allowed and predicting no change gives 1.03", "least_change_taken_as_resolved": "0.65 eV"}}, "failed": {"barrier for electrons": "an error in a change of 1.63 eV, against a bar of 0.50 and 1.60 for predicting no change"}}, "known_limit": "Against 12 measured cases on GaN and SiC, ten of this method's conduction edges were within about 0.8 eV, as often high as low. MgO's was about 3 eV too low, and that of an oxide of Al and Ti 1.5 eV too high. So a change in the barrier for electrons between insulators was no better than predicting none.", "caveats": ["By our own rule, a cell is partly crystallised if its cations' strongest Bragg peak is over half a perfect crystal's. Glassy ones have 0.15 to 0.4 of it, and some lie between.", "The hybrid's gaps of these glasses can miss those of real films by about 2 eV either way. Silica's is 9.9 eV against a measured 8.9 (Afanas'ev and Stesmans, 2000), and MgO's barriers on GaN are 2.3 eV for holes and 0.1 for electrons, against a measured 1.2 and 2.8 (Supardan and colleagues, 2019)."], "quench_ps": 13.8, "partly_crystallised": true, "gap_ev": {"r2scan": 3.335, "hse06": 4.273, "dielectric_dependent_pbe0": 4.633, "dielectric_dependent_pbe0_with_vibrations": 4.409}, "cations": {"Sc": {"anions_around": 5.895, "median_bond_angstrom": 2.13}, "Ta": {"anions_around": 5.5, "median_bond_angstrom": 2.008}}, "largest_force_left_ev_angstrom": 0.301, "structure_from_learned_potential": {"lattice_angstrom": [[11.034, 0.0, 0.0], [0.0, 11.034, 0.0], [0.0, 0.0, 11.034]], "sites_fractional": [["O", 0.9415, 0.367, 0.9763], ["O", 0.2912, 0.0962, 0.7103], ["O", 0.6122, 0.5807, 0.0815], ["Sc", 0.9117, 0.1871, 0.8973], ["N", 0.8235, 0.3897, 0.4516], ["O", 0.9946, 0.3996, 0.7365], ["Sc", 0.9182, 0.5998, 0.9618], ["O", 0.4294, 0.0219, 0.4475], ["O", 0.3846, 0.9551, 0.2214], ["Sc", 0.3715, 0.5851, 0.4421], ["O", 0.1763, 0.7371, 0.1233], ["N", 0.1126, 0.1903, 0.9173], ["Sc", 0.7441, 0.0816, 0.0996], ["Sc", 0.4144, 0.4213, 0.6938], ["O", 0.5358, 0.308, 0.1177], ["Sc", 0.1102, 0.3864, 0.8836], ["O", 0.4583, 0.5635, 0.8086], ["Sc", 0.7028, 0.7529, 0.037], ["O", 0.0919, 0.3597, 0.511], ["Sc", 0.4569, 0.6332, 0.9766], ["Sc", 0.3536, 0.7106, 0.7253], ["Sc", 0.115, 0.5005, 0.628], ["Sc", 0.4293, 0.2066, 0.4333], ["N", 0.3354, 0.0918, 0.017], ["O", 0.7756, 0.6423, 0.8613], ["Sc", 0.8627, 0.7286, 0.7025], ["O", 0.0837, 0.2255, 0.2042], ["N", 0.8606, 0.133, 0.4834], ["Ta", 0.1969, 0.1963, 0.0655], ["O", 0.7193, 0.6391, 0.6232], ["Sc", 0.9226, 0.9015, 0.9589], ["O", 0.8031, 0.2108, 0.7311], ["Sc", 0.1462, 0.7424, 0.913], ["O", 0.9244, 0.062, 0.0609], ["Sc", 0.1177, 0.7695, 0.5678], ["N", 0.3456, 0.2308, 0.2619], ["O", 0.6015, 0.2677, 0.4353], ["Sc", 0.9424, 0.3446, 0.1532], ["Sc", 0.8879, 0.5371, 0.335], ["O", 0.5662, 0.0889, 0.8023], ["Sc", 0.9718, 0.0786, 0.2534], ["Sc", 0.4612, 0.1387, 0.1538], ["Sc", 0.1989, 0.2328, 0.6085], ["Sc", 0.4153, 0.4083, 0.2103], ["O", 0.2711, 0.4806, 0.3171], ["Sc", 0.1893, 0.5511, 0.1432], ["N", 0.8976, 0.7434, 0.0751], ["O", 0.8939, 0.9204, 0.2817], ["Sc", 0.6822, 0.396, 0.066], ["Sc", 0.8393, 0.8132, 0.4128], ["Sc", 0.6444, 0.554, 0.7679], ["Sc", 0.0182, 0.7999, 0.2068], ["O", 0.4709, 0.299, 0.8238], ["O", 0.5669, 0.7683, 0.9121], ["O", 0.9787, 0.6989, 0.3503], ["O", 0.6719, 0.8762, 0.4482], ["O", 0.2337, 0.392, 0.7423], ["N", 0.2527, 0.6252, 0.5856], ["O", 0.0474, 0.4611, 0.247], ["O", 0.1231, 0.9185, 0.9574], ["O", 0.3616, 0.3231, 0.5486], ["N", 0.8265, 0.2104, 0.2251], ["N", 0.2089, 0.8541, 0.7102], ["O", 0.7345, 0.9303, 0.9731], ["O", 0.7524, 0.887, 0.7051], ["O", 0.3234, 0.7392, 0.9108], ["Sc", 0.6231, 0.9122, 0.8192], ["O", 0.7339, 0.6346, 0.3819], ["O", 0.6093, 0.0621, 0.2253], ["Sc", 0.1736, 0.3244, 0.3431], ["Ta", 0.257, 0.0112, 0.347], ["O", 0.1053, 0.5616, 0.9618], ["O", 0.2282, 0.3632, 0.0544], ["Ta", 0.7666, 0.2359, 0.3879], ["O", 0.6761, 0.4201, 0.8881], ["O", 0.0444, 0.1437, 0.6575], ["O", 0.9413, 0.8632, 0.5627], ["O", 0.6221, 0.8017, 0.1911], ["O", 0.2269, 0.8816, 0.4558], ["O", 0.4996, 0.5678, 0.5734], ["O", 0.3674, 0.559, 0.1147], ["Sc", 0.2602, 0.9087, 0.0908], ["Sc", 0.1272, 0.0202, 0.7946], ["O", 0.978, 0.7493, 0.8453], ["N", 0.7254, 0.2095, 0.9649], ["Ta", 0.6531, 0.2581, 0.8137], ["N", 0.1405, 0.9804, 0.2159], ["Sc", 0.3346, 0.9486, 0.6026], ["O", 0.6233, 0.3894, 0.669], ["Sc", 0.8769, 0.0204, 0.6368], ["Sc", 0.5477, 0.9129, 0.3159], ["Sc", 0.6418, 0.4582, 0.4955], ["Sc", 0.9295, 0.2912, 0.6006], ["N", 0.2083, 0.1467, 0.441], ["O", 0.8125, 0.4735, 0.1762], ["O", 0.5206, 0.4848, 0.341], ["O", 0.4789, 0.7304, 0.3863], ["Sc", 0.5911, 0.7457, 0.5418], ["O", 0.475, 0.8371, 0.6617], ["O", 0.9423, 0.0151, 0.8148], ["Sc", 0.5966, 0.6368, 0.2633], ["Sc", 0.399, 0.1424, 0.8475], ["O", 0.9981, 0.6356, 0.6174]]}, "structure_after_r2scan": {"lattice_angstrom": [[11.028, -0.116, -0.663], [-0.116, 10.724, -0.154], [-0.663, -0.154, 10.93]], "sites_fractional": [["O", 0.9562, 0.3971, 0.9881], ["O", 0.291, 0.1156, 0.7545], ["O", 0.6367, 0.5588, 0.9565], ["Sc", 0.9157, 0.2033, 0.9053], ["N", 0.7921, 0.3839, 0.4739], ["O", 0.9987, 0.4094, 0.7572], ["Sc", 0.9603, 0.5885, 0.9344], ["O", 0.3481, 0.1207, 0.5232], ["O", 0.3953, 0.9483, 0.2668], ["Sc", 0.3693, 0.5564, 0.4499], ["O", 0.2027, 0.7476, 0.208], ["N", 0.1049, 0.1881, 0.9345], ["Sc", 0.731, 0.0935, 0.0758], ["Sc", 0.3957, 0.4277, 0.7123], ["O", 0.5067, 0.2583, 0.0978], ["Sc", 0.1342, 0.3799, 0.9062], ["O", 0.3569, 0.5911, 0.83], ["Sc", 0.7416, 0.736, 0.0189], ["O", 0.0687, 0.371, 0.5273], ["Sc", 0.4794, 0.6531, 0.9839], ["Sc", 0.3792, 0.712, 0.6975], ["Sc", 0.1141, 0.5083, 0.6513], ["Sc", 0.4451, 0.2574, 0.4589], ["N", 0.3272, 0.0754, 0.0387], ["O", 0.8073, 0.6807, 0.846], ["Sc", 0.8793, 0.7258, 0.6828], ["O", 0.0629, 0.2614, 0.1898], ["N", 0.8476, 0.1272, 0.4825], ["Ta", 0.1943, 0.1747, 0.097], ["O", 0.7161, 0.6365, 0.6064], ["Sc", 0.9424, 0.9176, 0.9779], ["O", 0.8001, 0.1886, 0.7304], ["Sc", 0.1961, 0.7378, 0.8768], ["O", 0.9116, 0.086, 0.0513], ["Sc", 0.1218, 0.772, 0.5423], ["N", 0.3215, 0.211, 0.2821], ["O", 0.5757, 0.176, 0.3652], ["Sc", 0.8956, 0.3693, 0.1555], ["Sc", 0.9034, 0.5481, 0.4111], ["O", 0.5539, 0.0936, 0.8142], ["Sc", 0.9749, 0.1047, 0.263], ["Sc", 0.4704, 0.1072, 0.1992], ["Sc", 0.194, 0.2244, 0.6027], ["Sc", 0.3968, 0.3717, 0.2057], ["O", 0.2725, 0.4876, 0.2875], ["Sc", 0.2625, 0.6004, 0.1333], ["N", 0.9266, 0.7309, 0.0642], ["O", 0.907, 0.9274, 0.2597], ["Sc", 0.6138, 0.3912, 0.0331], ["Sc", 0.8492, 0.8375, 0.3956], ["Sc", 0.6515, 0.5997, 0.7804], ["Sc", 0.0339, 0.7958, 0.2219], ["O", 0.4973, 0.3358, 0.8536], ["O", 0.5552, 0.7553, 0.8484], ["O", 0.0025, 0.7252, 0.3772], ["O", 0.6734, 0.8893, 0.4107], ["O", 0.232, 0.3705, 0.749], ["N", 0.2466, 0.6265, 0.565], ["O", 0.996, 0.463, 0.2909], ["O", 0.1305, 0.8917, 0.9578], ["O", 0.3179, 0.3746, 0.5235], ["N", 0.8122, 0.2081, 0.2275], ["N", 0.2416, 0.8454, 0.728], ["O", 0.7447, 0.9175, 0.9606], ["O", 0.7399, 0.8837, 0.6739], ["O", 0.3377, 0.7475, 0.0317], ["Sc", 0.6257, 0.9173, 0.7971], ["O", 0.7632, 0.6608, 0.3635], ["O", 0.6056, 0.9993, 0.1583], ["Sc", 0.1422, 0.3541, 0.3501], ["Ta", 0.238, 0.0584, 0.3637], ["O", 0.1492, 0.5668, 0.9794], ["O", 0.2618, 0.3444, 0.0631], ["Ta", 0.7461, 0.2262, 0.3813], ["O", 0.7073, 0.4251, 0.7457], ["O", 0.0466, 0.1427, 0.6667], ["O", 0.9469, 0.8631, 0.5711], ["O", 0.6083, 0.727, 0.1411], ["O", 0.2228, 0.9136, 0.4733], ["O", 0.4953, 0.5666, 0.6305], ["O", 0.4577, 0.5247, 0.122], ["Sc", 0.2683, 0.8996, 0.1143], ["Sc", 0.137, 0.0319, 0.8195], ["O", 0.0328, 0.6816, 0.7967], ["N", 0.7282, 0.257, 0.956], ["Ta", 0.6542, 0.2583, 0.7863], ["N", 0.1425, 0.016, 0.1994], ["Sc", 0.3391, 0.9717, 0.6335], ["O", 0.548, 0.2997, 0.6193], ["Sc", 0.8761, 0.021, 0.6401], ["Sc", 0.5542, 0.8557, 0.2633], ["Sc", 0.647, 0.4548, 0.5545], ["Sc", 0.9253, 0.2934, 0.6092], ["N", 0.117, 0.16, 0.4131], ["O", 0.7247, 0.4575, 0.1806], ["O", 0.5173, 0.4364, 0.3842], ["O", 0.5032, 0.6938, 0.379], ["Sc", 0.6096, 0.7789, 0.5302], ["O", 0.4862, 0.8614, 0.6342], ["O", 0.9482, 0.002, 0.8201], ["Sc", 0.6157, 0.5777, 0.2675], ["Sc", 0.4119, 0.1706, 0.9044], ["O", 0.9782, 0.6141, 0.5754]]}, "run_times": ["r²SCAN and HSE06 on the channel's crystal in our DFT code (8 atoms): 8 s on 16 vCPUs (Intel Xeon).", "melt, quench and vibrations of the glass with PET-MAD, 6 runs (103 atoms): 1,211 to 1,983 s each on 4 vCPUs (AMD EPYC, Intel Xeon).", "r²SCAN relaxation of the glass in our DFT code, 6 runs (103 atoms): 178 to 1,308 s each on 16 vCPUs (Intel Xeon).", "levels of the glass in our DFT code, once with HSE06 and twice with dielectric-dependent PBE0, 6 runs (103 atoms): 316 to 611 s each on 16 vCPUs (Intel Xeon).", "melt and quench of the insulator on the channel with PET-MAD, 10 runs (277 atoms): 546 to 2,659 s each on 16 vCPUs (AMD EPYC, Intel Xeon).", "r²SCAN relaxation of the stack in our DFT code, 10 runs (373 atoms): 197 to 676 s each on 16 vCPUs (AMD EPYC, Intel Xeon)."]}